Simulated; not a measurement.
{"formula": "Pt6Cu5", "space_group": "P-1", "property": "electric field gradients and quadrupole couplings", "method": {"name": "r²SCAN", "program": "dft", "known_error": "These runs use's own PAW data, which differ from the ground state's."}, "notes": ["The gradients are for atoms at rest. Vzz is the tensor's principal value of largest size. A coupling is the size of eQVzz/h, for the isotope's tabulated quadrupole moment Q (Stone, IAEA, INDC(NDS)-0833, 2021). A site's number counts its element's sites in the structure's order.", "Spin–orbit coupling is left out, which can move the gradients at and beside Pt. In our tests it moved some heavy elements' by next to nothing, and Bi's in Bi₂Se₃ by over half.", "The remaining notes are on the crystal's structure and ground state.", "Another structure of this formula, one from Alexandria in space group P1, lies 7 meV per atom below the crystal."], "caution": "Some of these results are doubtful; see the notes after them.", "structure": {"cell": {"a": 4.63, "b": 6.024, "c": 6.044, "alpha": 107.81, "beta": 97.68, "gamma": 104.64}, "sites": [["Pt", "2i", 0.176, 0.7334, 0.6266], ["Pt", "2i", 0.3598, 0.4524, 0.2646], ["Pt", "2i", 0.4487, 0.8213, 0.0943], ["Cu", "1a", 0, 0, 0], ["Cu", "2i", 0.0904, 0.3584, 0.8171], ["Cu", "2i", 0.2715, 0.0904, 0.4555]], "relaxed_in": "r²SCAN", "starting_structure": "a calculated one from the Alexandria database"}, "values": {"sites": {"Pt1": {"Vzz_1e21_V_per_m2": 3.87, "asymmetry": 0.51, "Vzz_axis": "at 59° to its shortest bond (to Cu)"}, "Pt2": {"Vzz_1e21_V_per_m2": 1.61, "asymmetry": 0.18, "Vzz_axis": "at 79° to its shortest bond (to Cu)"}, "Pt3": {"Vzz_1e21_V_per_m2": 4.21, "asymmetry": 0.89, "Vzz_axis": "at 82° to its shortest bond (to Cu)"}, "Cu1": {"Vzz_1e21_V_per_m2": 1.91, "asymmetry": 0.29, "isotope": "63Cu", "quadrupole_coupling_size_MHz": 10.1, "highest_NQR_line_MHz": 5.14}, "Cu2": {"Vzz_1e21_V_per_m2": -1.57, "asymmetry": 0.83, "isotope": "63Cu", "quadrupole_coupling_size_MHz": 8.33, "highest_NQR_line_MHz": 4.62}, "Cu3": {"Vzz_1e21_V_per_m2": 1.06, "asymmetry": 0.69, "isotope": "63Cu", "quadrupole_coupling_size_MHz": 5.65, "highest_NQR_line_MHz": 3.04}}}, "ground_state": {"method": "r²SCAN", "program": "dft", "energy_above_hull_meV_per_atom": 53, "magnetic_order": "none"}, "notes_on_the_results": {"notes": ["At Pt2, a coarser mesh of k-points changes the gradient by 10%.", "By Löwdin's projections in the DFT code, Pt1's d orbitals hold 9.08 electrons, and dxy + dx²−y² − (dxz + dyz)/2 − dz² is +0.02, with z along the axis of Vzz; Pt2's d orbitals hold 9.10 electrons, and dxy + dx²−y² − (dxz + dyz)/2 − dz² is +0.01, with z along the axis of Vzz; Pt3's d orbitals hold 9.10 electrons, and dxy + dx²−y² − (dxz + dyz)/2 − dz² is +0.04, with z along the axis of Vzz. These counts move charge from anions to cations, so they compare only between sites with like neighbours, and to about 0.03 electron. A positive imbalance makes Vzz more positive, but uneven p orbitals, which aren't counted, often outweigh it.", "The gradient at Pt1, Pt2 and Pt3 is what is left of large parts that cancel.", "At Cu1, Cu2 and Cu3, a coarser mesh of k-points may change the gradient by up to a quarter, or by 0.04 × 10²¹ V/m² where it is small.", "We haven't compared a gradient at Pt1, Pt2 and Pt3 with measurement, so the known error doesn't cover it.", "Where the asymmetry is near 1, Vzz's sign and axis say little."]}, "run_times": {"this_property": ["r²SCAN single point with electric field gradients (11 atoms, 1,296 k-points): 37 s on 16 vCPUs (Intel Xeon).", "r²SCAN single point with electric field gradients on a coarser k-mesh as a check (11 atoms, 616 k-points): 32 s on 16 vCPUs (Intel Xeon).", "r²SCAN single point (11 atoms, 616 k-points): 58 s on 16 vCPUs (Intel Xeon).", "Together these used 34 vCPU-minutes."]}}